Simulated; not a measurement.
{"formula": "Fr2NaInCl6", "space_group": "Fm-3m", "property": "band gap", "method": {"name": "HSE06, without phonons or spin–orbit coupling, but for the values that name the coupling", "program": "dft"}, "notes": ["The change that spin–orbit coupling makes to the gap is from HSE06 made self-consistent with it.", "The remaining notes are on the crystal's structure and ground state.", "Nearly all the compounds of Fr from which the hull is built are copies of like elements' compounds, so a missing competing phase is likelier than usual."], "values": {"band_gap_eV": 4.53, "gap_type": "direct", "valence_top_at": "Γ", "conduction_bottom_at": "Γ", "least_direct_gap_eV": 4.53, "band_gap_with_spin_orbit_eV": 4.5, "least_direct_gap_with_spin_orbit_eV": 4.5}, "structure": {"cell": {"a": 10.538}, "sites": [["Fr", "8c", 0.25, 0.25, 0.25], ["Na", "4a", 0, 0, 0], ["In", "4b", 0.5, 0.5, 0.5], ["Cl", "24e", 0.2604, 0, 0]], "relaxed_in": "r²SCAN+rVV10", "starting_structure": "a guess, made by putting other elements into another crystal's structure, with its cell estimated from like compounds, by learned potentials and a fit to DFT's volumes"}, "ground_state": {"method": "r²SCAN+rVV10", "program": "dft", "energy_above_hull_meV_per_atom": 0, "band_gap_eV": 3.72, "band_gap_with_spin_orbit_eV": 3.7, "magnetic_order": "none"}, "notes_on_the_results": {"on_the_method": {"known_error": "In our tests on ten ionic halides to which it gave 4 to 6 eV, HSE06 was 1.1 to 2.6 eV narrower than the measured band gap."}}, "run_times": {"this_property": ["HSE06 single point with band energies (10 atoms, 16 k-points, bands at 2 k-points): 19 s on 16 vCPUs (Intel Xeon).", "HSE06 single point (10 atoms, 16 k-points): 12 s on 16 vCPUs (Intel Xeon).", "HSE06+SOC single point (10 atoms, 16 k-points): 3.3 min on 32 vCPUs (Intel Xeon).", "Together these used 1.9 vCPU-hours."]}}